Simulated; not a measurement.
{"material": "amorphous Ta₀.₈Ca₀.₂O₂.₂ on GaN", "family": "amorphous insulators on GaN and silicon carbide", "design": {"channel": "GaN", "host": "Ta", "guest": "Ca", "share": 0.2, "nitrogen": 0}, "what": "one cell of amorphous Ta₀.₈Ca₀.₂O₂.₂", "formula": "Ca6Ta24O66", "method": "Quenched from the melt with the learned potential PET-MAD, which also gave the vibrations, and relaxed with its cell in r²SCAN (our DFT code). The gap with vibrations is from one snapshot, so its difference from the gap at rest is noisy. A gap is at Γ. It passes over one filled level for every 20 anions, and up to as many empty ones that are spread over fewer than ten atoms. The optical permittivity is from r²SCAN in VASP.", "check_against_measurements": {"summary": "Barriers for holes were compared with 18 photoemission values from three groups, mostly of simple oxides on GaN. A change of insulator within one group's values was 0.63 eV off, against 1.03 eV for predicting no change, but among the metal oxides alone it was hardly better than predicting no change. Barriers for electrons failed the same check (1.6 eV off, no better than no change), and oxynitrides, the interface's own dipole and the other properties are unchecked.", "properties": {"barrier for holes": {"bar": "missed, with an error in a change of 0.63 eV, where 0.5 was allowed and predicting no change gives 1.03", "least_change_taken_as_resolved": "0.65 eV"}}, "failed": {"barrier for electrons": "an error in a change of 1.63 eV, against a bar of 0.50 and 1.60 for predicting no change"}}, "known_limit": "Against 12 measured cases on GaN and SiC, ten of this method's conduction edges were within about 0.8 eV, as often high as low. MgO's was about 3 eV too low, and that of an oxide of Al and Ti 1.5 eV too high. So a change in the barrier for electrons between insulators was no better than predicting none.", "caveats": ["By our own rule, a cell is partly crystallised if its cations' strongest Bragg peak is over half a perfect crystal's. Glassy ones have 0.15 to 0.4 of it, and some lie between.", "The hybrid's gaps of these glasses can miss those of real films by about 2 eV either way. Silica's is 9.9 eV against a measured 8.9 (Afanas'ev and Stesmans, 2000), and MgO's barriers on GaN are 2.3 eV for holes and 0.1 for electrons, against a measured 1.2 and 2.8 (Supardan and colleagues, 2019)."], "quench_ps": 13.8, "partly_crystallised": false, "density_g_cm3": 6.583, "optical_permittivity_zz": 3.939, "gap_ev": {"r2scan": 3.802, "hse06": 4.874, "dielectric_dependent_pbe0": 5.679, "dielectric_dependent_pbe0_with_vibrations": 5.332}, "cations": {"Ca": {"anions_around": 5.833, "median_bond_angstrom": 2.421}, "Ta": {"anions_around": 5.542, "median_bond_angstrom": 1.956}}, "largest_force_left_ev_angstrom": 0.067, "structure_from_learned_potential": {"lattice_angstrom": [[11.281, 0.0, 0.0], [0.0, 11.281, 0.0], [0.0, 0.0, 11.281]], "sites_fractional": [["O", 0.4639, 0.5874, 0.9837], ["Ta", 0.3951, 0.7397, 0.9114], ["O", 0.5414, 0.2181, 0.7934], ["O", 0.4153, 0.8381, 0.5724], ["Ta", 0.6968, 0.7851, 0.7679], ["Ta", 0.9, 0.7378, 0.0236], ["O", 0.3012, 0.3964, 0.3444], ["O", 0.129, 0.5367, 0.758], ["O", 0.3935, 0.0439, 0.6717], ["O", 0.748, 0.1342, 0.0647], ["Ta", 0.6981, 0.6129, 0.2517], ["O", 0.0276, 0.843, 0.8973], ["Ta", 0.492, 0.0988, 0.1592], ["O", 0.1691, 0.0238, 0.7529], ["O", 0.7635, 0.211, 0.7726], ["Ta", 0.4076, 0.4037, 0.984], ["Ta", 0.2167, 0.3795, 0.7332], ["O", 0.8015, 0.324, 0.968], ["Ta", 0.9652, 0.6586, 0.3218], ["O", 0.5601, 0.7808, 0.8694], ["O", 0.5466, 0.1093, 0.9922], ["Ca", 0.3503, 0.0876, 0.892], ["O", 0.9571, 0.1343, 0.9528], ["O", 0.9175, 0.0293, 0.7531], ["O", 0.9676, 0.6315, 0.9166], ["O", 0.1654, 0.7858, 0.7102], ["O", 0.3452, 0.8814, 0.8385], ["O", 0.1557, 0.0423, 0.9872], ["O", 0.0418, 0.3789, 0.036], ["O", 0.3327, 0.2684, 0.6943], ["Ca", 0.0678, 0.0598, 0.4265], ["O", 0.1996, 0.4313, 0.5681], ["O", 0.3851, 0.6511, 0.7541], ["O", 0.171, 0.9657, 0.264], ["O", 0.0069, 0.8209, 0.3661], ["O", 0.3361, 0.644, 0.2913], ["O", 0.3506, 0.0307, 0.0957], ["O", 0.8651, 0.2192, 0.5688], ["O", 0.4063, 0.0622, 0.3232], ["Ta", 0.9618, 0.305, 0.9212], ["Ta", 0.7938, 0.077, 0.6431], ["Ca", 0.6304, 0.8399, 0.0664], ["O", 0.799, 0.763, 0.2744], ["O", 0.1968, 0.9378, 0.519], ["O", 0.4604, 0.2539, 0.4922], ["Ta", 0.0436, 0.005, 0.8606], ["O", 0.0202, 0.1343, 0.181], ["Ta", 0.3518, 0.2234, 0.3648], ["Ta", 0.2666, 0.5228, 0.4477], ["O", 0.5715, 0.3558, 0.9767], ["O", 0.5731, 0.5166, 0.1925], ["O", 0.7614, 0.6642, 0.0818], ["O", 0.8855, 0.9911, 0.5242], ["O", 0.8775, 0.4737, 0.5488], ["O", 0.4267, 0.5263, 0.5148], ["Ta", 0.6631, 0.2264, 0.9274], ["Ca", 0.1652, 0.4062, 0.1872], ["O", 0.238, 0.2208, 0.2147], ["O", 0.5967, 0.98, 0.205], ["O", 0.7076, 0.9327, 0.7041], ["Ca", 0.2089, 0.7995, 0.3677], ["O", 0.7831, 0.8103, 0.9071], ["O", 0.2218, 0.1805, 0.4484], ["O", 0.8115, 0.6793, 0.703], ["O", 0.3244, 0.4453, 0.845], ["O", 0.9172, 0.4025, 0.782], ["Ta", 0.7553, 0.594, 0.5629], ["O", 0.603, 0.6853, 0.6348], ["O", 0.2691, 0.6791, 0.5212], ["O", 0.666, 0.5924, 0.4178], ["O", 0.9988, 0.6926, 0.1564], ["O", 0.1096, 0.577, 0.3591], ["O", 0.1068, 0.2823, 0.808], ["Ta", 0.822, 0.3563, 0.6588], ["O", 0.335, 0.2612, 0.992], ["Ta", 0.4802, 0.1801, 0.643], ["O", 0.6843, 0.4496, 0.6503], ["Ta", 0.831, 0.8763, 0.4029], ["O", 0.8381, 0.0112, 0.2913], ["O", 0.6834, 0.8695, 0.4618], ["O", 0.4136, 0.7787, 0.0772], ["O", 0.2294, 0.6814, 0.9393], ["Ta", 0.44, 0.6233, 0.162], ["Ta", 0.1097, 0.6806, 0.8297], ["Ta", 0.1911, 0.0767, 0.15], ["Ta", 0.2713, 0.9118, 0.6584], ["O", 0.894, 0.9099, 0.0761], ["Ca", 0.5175, 0.8997, 0.3716], ["O", 0.4858, 0.2477, 0.2251], ["O", 0.5667, 0.7319, 0.2353], ["O", 0.3373, 0.4774, 0.1204], ["O", 0.6347, 0.1191, 0.5926], ["Ta", 0.4319, 0.6709, 0.6021], ["O", 0.8524, 0.5381, 0.2789], ["Ta", 0.877, 0.0609, 0.1358], ["O", 0.8686, 0.6962, 0.4754]]}, "structure_after_r2scan": {"lattice_angstrom": [[11.121, 0.155, 0.26], [0.155, 11.31, 0.147], [0.26, 0.147, 11.319]], "sites_fractional": [["O", 0.4625, 0.5866, 0.9852], ["Ta", 0.3908, 0.7393, 0.9119], ["O", 0.5465, 0.2199, 0.7874], ["O", 0.4095, 0.8349, 0.5646], ["Ta", 0.6994, 0.7802, 0.7637], ["Ta", 0.9002, 0.7428, 0.0236], ["O", 0.3079, 0.396, 0.3442], ["O", 0.1381, 0.5436, 0.7559], ["O", 0.4059, 0.0457, 0.6666], ["O", 0.7367, 0.1544, 0.0748], ["Ta", 0.6957, 0.6149, 0.2534], ["O", 0.0296, 0.8436, 0.9119], ["Ta", 0.4947, 0.0997, 0.1535], ["O", 0.1763, 0.0366, 0.7602], ["O", 0.7725, 0.2058, 0.7679], ["Ta", 0.3988, 0.406, 0.9845], ["Ta", 0.2207, 0.3844, 0.7313], ["O", 0.7968, 0.3302, 0.9523], ["Ta", 0.9649, 0.651, 0.3176], ["O", 0.558, 0.7753, 0.8649], ["O", 0.5499, 0.1043, 0.9826], ["Ca", 0.3472, 0.0916, 0.8941], ["O", 0.9537, 0.137, 0.9477], ["O", 0.9248, 0.0174, 0.7564], ["O", 0.9654, 0.6339, 0.9134], ["O", 0.1662, 0.7991, 0.7154], ["O", 0.3446, 0.8843, 0.84], ["O", 0.1541, 0.0367, 0.9959], ["O", 0.0343, 0.3766, 0.0374], ["O", 0.3441, 0.2774, 0.6866], ["Ca", 0.0666, 0.0885, 0.4521], ["O", 0.1904, 0.4286, 0.5665], ["O", 0.3805, 0.6549, 0.7543], ["O", 0.1653, 0.978, 0.28], ["O", 0.0086, 0.8096, 0.359], ["O", 0.3313, 0.6412, 0.2968], ["O", 0.3489, 0.0395, 0.1009], ["O", 0.8973, 0.2054, 0.5688], ["O", 0.4135, 0.0638, 0.3216], ["Ta", 0.9633, 0.3077, 0.9194], ["Ta", 0.8057, 0.0692, 0.6455], ["Ca", 0.6249, 0.8386, 0.0568], ["O", 0.796, 0.7609, 0.2797], ["O", 0.1929, 0.9504, 0.5298], ["O", 0.4738, 0.249, 0.4811], ["Ta", 0.0474, 0.0062, 0.869], ["O", 0.0041, 0.1292, 0.174], ["Ta", 0.3579, 0.2254, 0.3655], ["Ta", 0.2667, 0.5217, 0.4468], ["O", 0.5646, 0.3553, 0.9711], ["O", 0.5725, 0.5187, 0.1963], ["O", 0.7586, 0.6696, 0.0849], ["O", 0.8934, 0.9782, 0.5237], ["O", 0.8821, 0.463, 0.5332], ["O", 0.423, 0.5195, 0.5222], ["Ta", 0.662, 0.229, 0.9192], ["Ca", 0.1543, 0.4089, 0.1928], ["O", 0.2207, 0.2213, 0.2294], ["O", 0.6031, 0.9777, 0.1944], ["O", 0.7105, 0.9317, 0.7027], ["Ca", 0.207, 0.8108, 0.3824], ["O", 0.783, 0.8043, 0.8983], ["O", 0.2319, 0.1874, 0.464], ["O", 0.8103, 0.6674, 0.6971], ["O", 0.3275, 0.4463, 0.8421], ["O", 0.9301, 0.397, 0.7676], ["Ta", 0.7524, 0.5839, 0.562], ["O", 0.6, 0.68, 0.634], ["O", 0.2629, 0.6745, 0.5235], ["O", 0.6615, 0.5909, 0.421], ["O", 0.999, 0.6916, 0.1504], ["O", 0.1067, 0.5624, 0.3546], ["O", 0.1188, 0.2826, 0.8147], ["Ta", 0.8385, 0.3468, 0.6501], ["O", 0.3255, 0.265, 0.9993], ["Ta", 0.4905, 0.1834, 0.6374], ["O", 0.6925, 0.4388, 0.6522], ["Ta", 0.8338, 0.871, 0.405], ["O", 0.8246, 0.009, 0.2978], ["O", 0.6841, 0.8659, 0.4711], ["O", 0.4076, 0.778, 0.0754], ["O", 0.2257, 0.6789, 0.9417], ["Ta", 0.4363, 0.6218, 0.1627], ["Ta", 0.1115, 0.684, 0.8299], ["Ta", 0.1817, 0.082, 0.1581], ["Ta", 0.2766, 0.9218, 0.6612], ["O", 0.8697, 0.9147, 0.0728], ["Ca", 0.5262, 0.8987, 0.3682], ["O", 0.4813, 0.25, 0.2123], ["O", 0.5594, 0.7334, 0.2337], ["O", 0.3276, 0.483, 0.1221], ["O", 0.6529, 0.1273, 0.5888], ["Ta", 0.4289, 0.6668, 0.6004], ["O", 0.8521, 0.5352, 0.2738], ["Ta", 0.8578, 0.0619, 0.1412], ["O", 0.8694, 0.6854, 0.4732]]}, "run_times": ["r²SCAN and HSE06 on the channel's crystal in our DFT code (4 atoms): 11 s on 16 vCPUs (Intel Xeon).", "melt, quench and vibrations of the glass with PET-MAD, 6 runs (96 atoms): 1,748 to 2,634 s each on 4 vCPUs (AMD EPYC).", "r²SCAN relaxation of the glass in our DFT code, 6 runs (96 atoms): 156 to 643 s each on 16 vCPUs (AMD EPYC, Intel Xeon).", "levels of the glass in our DFT code, once with HSE06 and twice with dielectric-dependent PBE0, 6 runs (96 atoms): 288 to 598 s each on 16 vCPUs (Intel Xeon).", "melt and quench of the insulator on the channel with PET-MAD, 10 runs (289 atoms): 1,158 to 1,967 s each on 16 vCPUs (AMD EPYC, Intel Xeon).", "r²SCAN relaxation of the stack in our DFT code, 10 runs (379 atoms): 460 to 1,231 s each on 16 vCPUs (AMD EPYC, Intel Xeon)."]}